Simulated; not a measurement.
{"material": "amorphous SiO₂/largely crystalline HfO₂ with an oxide layer of 75% Zr and 25% Sc", "family": "dipole layers between amorphous silica and largely crystalline hafnia", "design": {"dopant": "Zr", "codopant": "Sc", "share": 25}, "added_cations_1e14_per_cm2": {"Sc": 1.81, "Zr": 5.44}, "method": "Learned potentials made this structure. NEP89 quenched the two films, and PET-MAD relaxed them, and then, with every mass set to 25 u, melted the middle of the stack at 5000 K, held it at 3200 K for 4.5 ps, cooled it to 1400 K in 9 ps and then to 100 K, and relaxed it. r²SCAN at 500 eV (PAW, Γ point, dipole correction) then relaxed it for up to 12 steps, towards 0.12 eV/Å. Atoms tagged 0 stayed where the potentials put them, and those tagged 2 moved as one body. The undoped stacks' and crystalline oxides' values were calculated beforehand in the DFT code, with the same PAW files. A threshold shift is the vacuum step of a blank, which is the same stack with a layer of HfO₂, less this stack's.", "check_against_measurements": "This method missed its check: for six elements, differences between mean shifts were 0.32 V off, where 0.25 was allowed and predicting no change gives 0.44. That supports a large change's direction, and not its size. The other quantities are unchecked. Measured with Sc alone, in other stacks: −0.05 V for a whole film of its oxide, with fixed charge taken out (Adachi et al., ECS Transactions 11(4), 157, 2007). No measured shift was compared for Zr.", "limits": "There is no silicon channel, gate metal or fixed charge, and the layer was put at the interface by hand. The potentials have no explicit long-range electrostatics. PET-MAD's energies favour large dipoles more than r²SCAN's do, so it probably exaggerates differences between layers. The slab's free faces can set its gap. The melt's height is fixed by an assumed volume for each oxide, which the added thickness mostly repeats.", "note": "This is one small glass. Its step scatters from glass to glass by 0.6 to 1.2 V, depending on the layer, so only the mean of many is a prediction. A state's shares are as the DFT code divides it among the atoms, and another division would give other shares.", "zero_of_the_shifts": "The blank only adds HfO₂ to HfO₂, which should shift nothing, yet its vacuum step lies 0.26 ± 0.05 V from that of the stack with no layer, for an unknown cause. So the zero of these shifts is unsure by about that much, and those from the blank were mostly more negative than the measured ones. This layer's mean shift is negative from the blank and positive from the stack with no layer, so the calculation doesn't show which way it moves a threshold.", "threshold_shift_of_all_cells_V": {"mean": -0.095, "standard_error": 0.066, "cells": 127, "mean_from_the_stack_with_no_layer": 0.167}, "r2SCAN": {"vacuum_step_hafnia_less_silica_eV": -1.268, "slab_gap_eV": 3.948, "highest_filled_state_shares": {"O": 0.95, "Si": 0.0, "Hf": 0.05, "Zr": 0.0, "Sc": 0.0}, "lowest_empty_state_shares": {"O": 0.4, "Si": 0.0, "Hf": 0.33, "Zr": 0.26, "Sc": 0.02}, "threshold_shift_V": 0.721, "largest_force_left_eV_per_angstrom": 0.072, "dopants": {"Sc": {"effective_coordination_number": 5.95, "oxygen_bond_angstrom": 2.147, "share_of_its_oxygens_on_Si": 0.33, "share_of_its_oxygens_on_Hf": 0.67}, "Zr": {"effective_coordination_number": 5.05, "oxygen_bond_angstrom": 2.071, "share_of_its_oxygens_on_Si": 0.26, "share_of_its_oxygens_on_Hf": 0.59}}, "Si_O_Si_bridges": 43, "oxygens_on_one_Si": 10, "O_O_bonds": 0}, "structure_from_the_learned_potentials": {"cell_angstrom": [10.5, 10.5, 29.0], "elements": "O O Si Si O O O O O Si O O O Si Si Si O O Si O Si O O Si O Si O Si O O O O O O O Si Si O Si O Si Si Si O O O Si Si O Si O O O O Si O O Si O O O O O O Si O O O O O Si O Hf O O O O Hf Hf Hf O O O O O Hf O Hf O Hf O O O O Hf Hf O O Hf O O O Hf Hf Hf O O O O Hf O O Hf O O Hf Hf O O O O O O O O Hf O Hf O O O O Hf O O O Hf Hf O Hf O O Hf O Zr Zr O O O Sc O Zr Zr O O O O O O O O O Zr O O Sc Zr", "tags": "01011100010100111110101100111011011000000010000101000001101110110101001122121222111121212111222212121112122211222112112212211112111212212221121211111111111111111111111", "positions_angstrom": [[4.548, 9.423, 6.224], [9.876, 3.506, 9.282], [1.286, 8.733, 8.834], [0.682, 2.617, 9.662], [7.722, 5.321, 14.522], [3.246, 0.704, 10.408], [8.358, 1.677, 8.395], [8.595, 7.397, 7.688], [8.01, 4.345, 7.5], [4.51, 6.559, 10.193], [7.079, 8.586, 5.735], [0.628, 1.512, 10.843], [4.397, 6.359, 8.611], [4.321, 5.8, 7.115], [3.61, 7.737, 12.646], [0.922, 0.53, 13.95], [9.053, 8.675, 10.063], [3.664, 3.282, 15.777], [0.644, 8.194, 13.692], [0.946, 1.65, 8.377], [9.35, 7.352, 9.145], [2.76, 8.645, 8.146], [5.866, 1.211, 9.61], [6.908, 4.384, 13.464], [8.089, 6.135, 5.509], [7.242, 4.876, 6.155], [7.812, 7.549, 12.068], [4.316, 1.71, 9.711], [4.502, 8.902, 13.326], [6.336, 0.711, 5.253], [3.916, 7.826, 11.031], [2.728, 3.8, 12.665], [6.229, 2.314, 7.292], [4.006, 6.344, 13.364], [9.96, 1.137, 13.773], [0.662, 1.818, 6.766], [0.393, 9.435, 6.159], [3.767, 2.085, 8.227], [6.037, 2.273, 5.694], [2.039, 2.406, 6.19], [8.977, 3.139, 7.964], [6.831, 1.205, 8.293], [1.776, 0.362, 11.013], [0.237, 0.528, 5.86], [6.647, 10.227, 7.672], [4.456, 2.57, 5.554], [3.451, 2.866, 6.809], [8.738, 8.834, 11.661], [1.895, 8.942, 5.717], [3.105, 3.924, 11.101], [9.952, 2.892, 6.681], [6.951, 3.549, 5.183], [3.434, 4.455, 7.091], [9.718, 8.455, 5.566], [8.378, 7.651, 6.101], [3.629, 5.391, 10.824], [1.864, 3.634, 10.085], [3.227, 8.516, 6.572], [8.085, 10.28, 11.899], [2.007, 7.882, 12.906], [1.83, 0.262, 12.639], [3.613, 6.975, 6.244], [7.159, 4.94, 11.975], [6.103, 6.568, 10.349], [6.135, 9.835, 6.174], [10.071, 8.708, 12.608], [0.512, 7.299, 9.01], [2.713, 6.4, 15.971], [0.296, 9.447, 7.772], [5.799, 5.492, 6.549], [7.47, 6.279, 11.116], [1.352, 9.501, 10.252], [1.593, 0.085, 22.287], [5.427, 8.839, 21.808], [6.922, 6.94, 20.101], [0.224, 0.088, 23.76], [0.152, 9.962, 17.563], [9.43, 1.834, 23.388], [1.592, 7.085, 22.286], [9.43, 8.833, 23.39], [5.263, 5.544, 17.427], [9.299, 5.056, 16.605], [10.051, 2.546, 16.921], [5.542, 1.691, 17.555], [5.473, 7.088, 23.766], [2.052, 10.163, 16.64], [8.284, 0.084, 23.816], [1.532, 5.397, 19.421], [2.704, 1.835, 22.004], [5.393, 5.046, 19.463], [6.71, 3.53, 20.171], [0.931, 9.511, 14.714], [0.225, 7.087, 23.761], [8.284, 3.585, 23.815], [4.177, 8.833, 23.391], [6.841, 7.085, 22.292], [4.335, 3.186, 19.429], [0.177, 5.34, 21.803], [7.069, 5.872, 16.433], [7.952, 1.835, 22.004], [9.852, 4.732, 19.38], [6.81, 10.471, 20.162], [4.063, 7.24, 17.17], [1.592, 3.585, 22.287], [3.578, 9.103, 19.967], [8.284, 7.084, 23.817], [5.473, 0.086, 23.765], [7.953, 5.336, 22.003], [9.038, 8.495, 19.558], [2.793, 1.895, 19.637], [7.955, 8.834, 22.004], [5.473, 3.586, 23.766], [4.176, 5.334, 23.392], [0.158, 7.065, 14.709], [3.542, 5.989, 19.145], [4.177, 1.833, 23.393], [6.029, 1.739, 19.476], [0.264, 6.898, 18.224], [0.178, 8.839, 21.804], [5.426, 5.339, 21.809], [5.017, 8.379, 18.765], [0.224, 3.586, 23.759], [3.032, 3.586, 23.815], [4.25, 0.444, 19.817], [7.392, 5.078, 18.445], [8.777, 3.595, 18.184], [1.726, 3.515, 20.174], [6.842, 0.084, 22.293], [2.331, 1.363, 17.758], [7.324, 9.897, 17.424], [7.225, 3.64, 16.419], [3.032, 0.084, 23.815], [8.771, 6.462, 19.1], [0.177, 1.84, 21.802], [2.706, 8.835, 22.0], [3.785, 9.294, 16.163], [9.429, 5.334, 23.389], [6.841, 3.585, 22.292], [5.426, 1.84, 21.808], [0.669, 5.911, 16.243], [1.668, 7.358, 20.252], [3.031, 7.084, 23.814], [6.989, 8.836, 19.035], [2.704, 5.335, 22.002], [7.848, 0.718, 13.647], [0.492, 8.813, 19.361], [7.691, 2.933, 13.566], [4.358, 2.978, 10.7], [8.141, 1.759, 18.689], [8.914, 3.381, 15.224], [2.47, 8.775, 18.248], [5.576, 2.491, 15.778], [8.869, 0.574, 17.212], [8.689, 6.132, 10.026], [1.55, 4.565, 17.643], [5.728, 0.91, 14.545], [7.468, 9.464, 14.446], [1.188, 4.328, 15.037], [1.758, 10.4, 20.15], [8.167, 1.425, 15.614], [1.732, 1.211, 15.206], [5.686, 7.436, 15.891], [3.301, 4.749, 14.308], [5.421, 4.11, 14.099], [7.906, 7.338, 17.528], [1.718, 2.932, 16.434], [5.546, 9.312, 14.907]]}, "structure_after_r2SCAN": {"cell_angstrom": [10.5, 10.5, 29.0], "elements": "O O Si Si O O O O O Si O O O Si Si Si O O Si O Si O O Si O Si O Si O O O O O O O Si Si O Si O Si Si Si O O O Si Si O Si O O O O Si O O Si O O O O O O Si O O O O O Si O Hf O O O O Hf Hf Hf O O O O O Hf O Hf O Hf O O O O Hf Hf O O Hf O O O Hf Hf Hf O O O O Hf O O Hf O O Hf Hf O O O O O O O O Hf O Hf O O O O Hf O O O Hf Hf O Hf O O Hf O Zr Zr O O O Sc O Zr Zr O O O O O O O O O Zr O O Sc Zr", "tags": "01011100010100111110101100111011011000000010000101000001101110110101001122121222111121212111222212121112122211222112112212211112111212212221121211111111111111111111111", "positions_angstrom": [[4.548, 9.423, 6.224], [9.872, 3.483, 9.294], [1.286, 8.733, 8.834], [0.667, 2.581, 9.685], [8.171, 5.206, 14.486], [3.277, 0.752, 10.409], [8.358, 1.677, 8.395], [8.595, 7.397, 7.688], [8.01, 4.345, 7.5], [4.534, 6.495, 10.195], [7.079, 8.586, 5.735], [0.622, 1.447, 10.841], [4.397, 6.359, 8.611], [4.321, 5.8, 7.115], [3.849, 7.704, 12.644], [1.155, 0.491, 13.984], [9.097, 8.636, 10.062], [4.034, 3.139, 15.738], [0.851, 8.109, 13.68], [0.946, 1.65, 8.377], [9.366, 7.332, 9.126], [2.76, 8.645, 8.146], [5.878, 1.223, 9.612], [7.266, 4.303, 13.481], [8.089, 6.135, 5.509], [7.242, 4.876, 6.155], [7.837, 7.496, 12.014], [4.341, 1.75, 9.7], [4.799, 8.825, 13.318], [6.336, 0.711, 5.253], [4.107, 7.825, 11.024], [2.931, 3.756, 12.693], [6.229, 2.314, 7.292], [4.246, 6.272, 13.285], [10.252, 1.255, 13.892], [0.662, 1.818, 6.766], [0.393, 9.435, 6.159], [3.767, 2.085, 8.227], [6.037, 2.273, 5.694], [2.039, 2.406, 6.19], [8.977, 3.139, 7.964], [6.831, 1.205, 8.293], [1.822, 0.35, 10.998], [0.237, 0.528, 5.86], [6.647, 10.227, 7.672], [4.456, 2.57, 5.554], [3.451, 2.866, 6.809], [8.876, 8.719, 11.677], [1.895, 8.942, 5.717], [3.121, 3.938, 11.103], [9.952, 2.892, 6.681], [6.951, 3.549, 5.183], [3.434, 4.455, 7.091], [9.718, 8.455, 5.566], [8.378, 7.651, 6.101], [3.47, 5.452, 10.782], [1.841, 3.574, 10.168], [3.227, 8.516, 6.572], [8.363, 10.214, 11.945], [2.262, 7.909, 12.94], [1.952, 0.229, 12.612], [3.613, 6.975, 6.244], [7.447, 4.834, 11.982], [6.108, 6.274, 10.405], [6.135, 9.835, 6.174], [10.224, 8.441, 12.576], [0.512, 7.299, 9.01], [3.109, 6.225, 15.93], [0.296, 9.447, 7.772], [5.799, 5.492, 6.549], [7.542, 6.184, 11.098], [1.401, 9.482, 10.254], [2.108, -0.106, 22.229], [5.943, 8.648, 21.75], [7.382, 6.748, 20.054], [0.74, -0.102, 23.702], [0.588, 9.805, 17.573], [9.945, 1.644, 23.329], [2.107, 6.894, 22.228], [9.945, 8.642, 23.332], [5.673, 5.368, 17.359], [9.694, 4.914, 16.618], [10.417, 2.367, 16.884], [5.947, 1.555, 17.519], [5.988, 6.897, 23.708], [2.442, 10.032, 16.628], [8.8, -0.106, 23.757], [1.978, 5.208, 19.387], [3.22, 1.644, 21.945], [5.866, 4.873, 19.415], [7.25, 3.331, 20.079], [1.031, 9.461, 14.675], [0.74, 6.897, 23.702], [8.8, 3.394, 23.756], [4.692, 8.642, 23.333], [7.356, 6.894, 22.234], [4.827, 3.002, 19.441], [0.693, 5.15, 21.744], [7.476, 5.72, 16.375], [8.468, 1.644, 21.945], [10.271, 4.545, 19.323], [7.294, 10.282, 20.119], [4.475, 7.054, 17.13], [2.108, 3.394, 22.228], [4.017, 8.906, 19.891], [8.799, 6.893, 23.758], [5.988, -0.104, 23.706], [8.469, 5.145, 21.944], [9.484, 8.296, 19.51], [3.281, 1.708, 19.596], [8.47, 8.643, 21.946], [5.988, 3.396, 23.708], [4.692, 5.143, 23.334], [0.51, 6.959, 14.737], [3.996, 5.769, 19.102], [4.693, 1.643, 23.334], [6.497, 1.54, 19.432], [0.716, 6.735, 18.195], [0.693, 8.648, 21.745], [5.942, 5.149, 21.75], [5.458, 8.168, 18.709], [0.74, 3.395, 23.7], [3.547, 3.395, 23.756], [4.722, 0.242, 19.76], [7.795, 4.938, 18.387], [9.129, 3.409, 18.179], [2.215, 3.331, 20.121], [7.357, -0.107, 22.234], [2.769, 1.207, 17.723], [7.737, 9.721, 17.401], [7.64, 3.507, 16.386], [3.548, -0.106, 23.756], [9.224, 6.289, 18.989], [0.693, 1.649, 21.743], [3.221, 8.644, 21.942], [4.154, 9.151, 16.123], [9.944, 5.144, 23.33], [7.356, 3.394, 22.234], [5.941, 1.649, 21.75], [1.039, 5.757, 16.225], [2.171, 7.188, 20.198], [3.547, 6.894, 23.755], [7.43, 8.646, 19.0], [3.22, 5.144, 21.943], [8.102, 0.633, 13.682], [0.937, 8.628, 19.331], [7.957, 2.818, 13.591], [4.403, 3.069, 10.619], [8.567, 1.534, 18.636], [9.35, 3.181, 15.18], [2.897, 8.592, 18.19], [5.969, 2.385, 15.762], [9.277, 0.385, 17.145], [8.723, 6.091, 9.973], [1.97, 4.41, 17.61], [6.057, 0.788, 14.524], [7.809, 9.347, 14.449], [1.525, 4.18, 15.038], [2.233, 10.219, 20.1], [8.438, 1.291, 15.64], [2.095, 1.059, 15.196], [6.057, 7.28, 15.828], [3.651, 4.67, 14.306], [5.787, 4.122, 14.165], [8.318, 7.188, 17.458], [2.115, 2.787, 16.411], [5.884, 9.162, 14.889]]}, "run_times": ["melt and quench of 2 cells with the learned potential PET-MAD, 64 runs (167 atoms): 2,352 to 5,204 s each on 4 vCPUs (AMD EPYC, Intel Xeon).", "r²SCAN relaxation, 128 runs (167 atoms): 99 to 1,208 s each on 16 vCPUs (AMD EPYC, Intel Xeon).", "HSE06 single point, 4 runs (167 atoms): 460 to 646 s each on 16 vCPUs (AMD EPYC)."]}